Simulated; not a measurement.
{"material": "amorphous SiO₂/largely crystalline HfO₂ with an oxide layer of 75% Ge and 25% Mg", "family": "dipole layers between amorphous silica and largely crystalline hafnia", "design": {"dopant": "Mg", "codopant": "Ge", "share": 75}, "added_cations_1e14_per_cm2": {"Ge": 5.44, "Mg": 1.81}, "method": "Learned potentials made this structure. NEP89 quenched the two films, and PET-MAD relaxed them, and then, with every mass set to 25 u, melted the middle of the stack at 5000 K, held it at 3200 K for 4.5 ps, cooled it to 1400 K in 9 ps and then to 100 K, and relaxed it. r²SCAN at 500 eV (PAW, Γ point, dipole correction) then relaxed it for up to 12 steps, towards 0.12 eV/Å. Atoms tagged 0 stayed where the potentials put them, and those tagged 2 moved as one body. The undoped stacks' and crystalline oxides' values were calculated beforehand in the DFT code, with the same PAW files. A threshold shift is the vacuum step of a blank, which is the same stack with a layer of HfO₂, less this stack's.", "check_against_measurements": "This method missed its check: for six elements, differences between mean shifts were 0.32 V off, where 0.25 was allowed and predicting no change gives 0.44. That supports a large change's direction, and not its size. The other quantities are unchecked. No measured shift was compared for Ge.", "limits": "There is no silicon channel, gate metal or fixed charge, and the layer was put at the interface by hand. The potentials have no explicit long-range electrostatics. PET-MAD's energies favour large dipoles more than r²SCAN's do, so it probably exaggerates differences between layers. The slab's free faces can set its gap. The melt's height is fixed by an assumed volume for each oxide, which the added thickness mostly repeats.", "note": "This is one small glass. Its step scatters from glass to glass by 0.6 to 1.2 V, depending on the layer, so only the mean of many is a prediction. A state's shares are as the DFT code divides it among the atoms, and another division would give other shares.", "zero_of_the_shifts": "The blank only adds HfO₂ to HfO₂, which should shift nothing, yet its vacuum step lies 0.26 ± 0.05 V from that of the stack with no layer, for an unknown cause. So the zero of these shifts is unsure by about that much, and those from the blank were mostly more negative than the measured ones. This layer's mean shift is negative from the blank and positive from the stack with no layer, so the calculation doesn't show which way it moves a threshold.", "threshold_shift_of_all_cells_V": {"mean": -0.193, "standard_error": 0.07, "cells": 127, "mean_from_the_stack_with_no_layer": 0.063}, "r2SCAN": {"vacuum_step_hafnia_less_silica_eV": -0.943, "slab_gap_eV": 4.446, "highest_filled_state_shares": {"O": 0.95, "Si": 0.0, "Hf": 0.04, "Mg": 0.0, "Ge": 0.0}, "lowest_empty_state_shares": {"O": 0.58, "Si": 0.15, "Hf": 0.18, "Mg": 0.02, "Ge": 0.08}, "threshold_shift_V": -0.228, "largest_force_left_eV_per_angstrom": 0.539, "dopants": {"Ge": {"effective_coordination_number": 4.5, "oxygen_bond_angstrom": 1.798, "share_of_its_oxygens_on_Si": 0.21, "share_of_its_oxygens_on_Hf": 0.67}, "Mg": {"effective_coordination_number": 3.95, "oxygen_bond_angstrom": 1.945, "share_of_its_oxygens_on_Si": 0.14, "share_of_its_oxygens_on_Hf": 0.71}}, "Si_O_Si_bridges": 44, "oxygens_on_one_Si": 7, "O_O_bonds": 0}, "structure_from_the_learned_potentials": {"cell_angstrom": [10.5, 10.5, 29.0], "elements": "O O O O O Si Si O O O O O O O Si O O Si O O O Si Si Si Si O O Si O O O Si O Si O O O O O O O Si O O O Si O Si O O Si Si O O Si O Si O O Si Si O O O Si O Si O O Si O Si Hf Hf Hf Hf Hf O O O O Hf O O Hf O Hf Hf Hf O O O O Hf O Hf O O O O O O O O O O O O O O O Hf Hf O Hf O Hf O O O Hf O Hf O O O O Hf O Hf O Hf Hf Hf O O O O O O O O O Hf O Mg O O O O O O O Ge O Ge Ge Ge Mg Ge O O O O O Ge", "tags": "1110111100111110000111101000101100000110110110000100000100101100011000012121212121222121221112221112222122112112122122121111221111112122122122111111111111111111111111", "positions_angstrom": [[4.356, 6.899, 12.549], [2.573, 7.974, 10.829], [2.245, 4.597, 10.107], [6.349, 4.383, 5.868], [6.847, 9.025, 9.277], [4.72, 5.338, 12.765], [2.054, 3.997, 11.595], [6.005, 5.222, 11.753], [3.03, 7.819, 6.22], [0.044, 4.913, 8.599], [0.065, 0.538, 9.656], [8.918, 4.526, 13.572], [0.529, 8.981, 14.336], [8.523, 5.36, 11.059], [2.996, 7.763, 12.42], [4.617, 9.996, 6.389], [5.6, 1.878, 5.874], [1.66, 4.864, 8.655], [2.139, 3.711, 7.623], [3.398, 4.424, 12.395], [7.285, 7.703, 11.532], [6.209, 1.25, 11.642], [2.522, 9.032, 9.593], [7.954, 4.515, 6.132], [7.08, 6.155, 10.972], [3.749, 8.804, 8.569], [10.024, 2.492, 7.554], [2.183, 3.877, 6.002], [6.261, 2.336, 10.389], [4.959, 3.397, 7.948], [2.379, 7.532, 16.056], [9.603, 5.265, 12.295], [3.728, 3.622, 5.572], [8.817, 10.15, 6.268], [9.662, 0.844, 5.537], [1.021, 2.878, 5.406], [1.15, 9.013, 8.567], [6.834, 1.882, 12.98], [6.587, 6.405, 9.432], [2.187, 6.271, 8.06], [0.535, 4.46, 12.014], [3.253, 1.304, 10.949], [5.723, 0.973, 8.347], [9.254, 8.919, 10.231], [2.577, 10.455, 10.386], [6.803, 7.678, 8.419], [1.872, 5.429, 5.593], [10.202, 9.527, 9.051], [5.679, 7.827, 7.25], [3.155, 9.093, 13.3], [5.149, 3.364, 6.32], [10.038, 2.383, 5.926], [9.385, 9.998, 7.77], [8.171, 4.303, 7.748], [5.798, 0.552, 6.765], [3.744, 2.16, 9.687], [9.48, 3.697, 8.496], [8.848, 3.365, 5.386], [7.161, 10.426, 11.363], [4.233, 8.568, 7.055], [7.654, 9.04, 10.685], [9.426, 2.932, 9.974], [7.244, 10.468, 6.385], [8.555, 5.945, 5.616], [9.135, 7.288, 6.335], [2.08, 2.319, 11.566], [5.228, 2.296, 9.104], [8.223, 7.359, 7.694], [0.26, 7.228, 6.513], [1.817, 6.752, 6.548], [8.934, 8.699, 5.534], [10.058, 1.624, 10.662], [0.8, 1.477, 23.178], [4.993, 4.975, 19.42], [3.394, 3.228, 22.093], [9.885, 8.628, 19.44], [8.643, 6.728, 22.069], [3.971, 2.742, 15.426], [2.278, 4.976, 21.797], [8.283, 5.079, 18.293], [7.523, 4.978, 21.785], [2.254, 3.524, 18.363], [4.765, 3.232, 23.566], [7.207, 10.222, 23.603], [6.059, 1.476, 23.189], [8.76, 10.252, 19.978], [3.395, 6.729, 22.09], [7.546, 3.194, 17.714], [8.641, 10.227, 22.068], [1.952, 3.225, 23.614], [1.285, 8.145, 18.856], [0.716, 10.439, 19.396], [6.085, 8.297, 17.355], [6.06, 4.977, 23.186], [10.009, 3.227, 23.544], [0.804, 4.975, 23.18], [6.98, 0.024, 15.252], [6.186, 1.591, 17.622], [6.939, 2.887, 15.467], [4.804, 1.484, 21.607], [4.805, 8.478, 21.606], [7.208, 6.728, 23.6], [1.95, 6.728, 23.606], [5.797, 10.196, 19.105], [7.524, 8.477, 21.782], [10.052, 1.481, 21.588], [6.144, 3.296, 19.42], [8.741, 3.177, 19.939], [10.052, 8.481, 21.59], [1.863, 0.819, 14.777], [5.958, 4.52, 17.066], [6.061, 8.475, 23.184], [7.522, 6.866, 17.528], [7.208, 3.229, 23.602], [0.804, 8.478, 23.177], [3.666, 6.701, 19.908], [3.393, 10.231, 22.089], [4.764, 10.231, 23.561], [6.213, 6.612, 19.268], [1.949, 10.228, 23.61], [2.498, 9.33, 15.186], [9.246, 6.751, 20.018], [4.97, 1.576, 19.36], [9.284, 1.38, 14.715], [10.01, 6.729, 23.544], [4.764, 6.729, 23.566], [0.705, 3.058, 19.483], [5.086, 8.336, 19.428], [1.042, 5.361, 18.362], [2.483, 6.796, 17.88], [5.198, 4.938, 14.26], [9.896, 4.877, 19.481], [8.641, 3.228, 22.07], [9.882, 1.445, 19.492], [2.276, 1.48, 21.794], [10.052, 4.976, 21.592], [1.541, 2.665, 16.682], [2.279, 8.481, 21.796], [4.802, 4.982, 21.607], [3.405, 10.313, 19.947], [10.008, 10.233, 23.543], [7.523, 1.477, 21.791], [8.903, 8.198, 17.799], [5.88, 10.237, 16.841], [4.596, 0.942, 11.82], [0.174, 0.428, 13.753], [3.585, 5.051, 17.901], [1.892, 6.804, 13.12], [9.805, 6.837, 12.681], [3.513, 1.822, 17.954], [9.222, 3.862, 16.309], [3.614, 8.586, 18.111], [4.138, 10.494, 15.898], [0.43, 7.269, 13.96], [9.04, 1.727, 17.711], [5.348, 3.779, 15.57], [9.088, 5.184, 15.211], [2.875, 1.474, 16.195], [10.217, 2.217, 16.19], [2.233, 9.76, 18.697], [0.091, 6.133, 15.245], [1.916, 10.383, 17.061], [7.83, 6.283, 15.67], [3.605, 3.322, 19.965], [9.969, 1.27, 12.146], [7.57, 1.494, 14.532]]}, "structure_after_r2SCAN": {"cell_angstrom": [10.5, 10.5, 29.0], "elements": "O O O O O Si Si O O O O O O O Si O O Si O O O Si Si Si Si O O Si O O O Si O Si O O O O O O O Si O O O Si O Si O O Si Si O O Si O Si O O Si Si O O O Si O Si O O Si O Si Hf Hf Hf Hf Hf O O O O Hf O O Hf O Hf Hf Hf O O O O Hf O Hf O O O O O O O O O O O O O O O Hf Hf O Hf O Hf O O O Hf O Hf O O O O Hf O Hf O Hf Hf Hf O O O O O O O O O Hf O Mg O O O O O O O Ge O Ge Ge Ge Mg Ge O O O O O Ge", "tags": "1110111100111110000111101000101100000110110110000100000100101100011000012121212121222121221112221112222122112112122122121111221111112122122122111111111111111111111111", "positions_angstrom": [[4.304, 7.046, 12.247], [2.396, 8.04, 10.817], [2.194, 4.601, 10.113], [6.349, 4.383, 5.868], [6.829, 9.04, 9.264], [4.661, 5.522, 12.624], [2.031, 4.04, 11.618], [6.038, 5.306, 11.773], [3.03, 7.819, 6.22], [0.044, 4.913, 8.599], [0.04, 0.556, 9.663], [9.007, 4.728, 13.789], [0.437, 9.316, 14.123], [8.592, 5.49, 11.228], [2.92, 7.87, 12.377], [4.617, 9.996, 6.389], [5.6, 1.878, 5.874], [1.66, 4.864, 8.655], [2.139, 3.711, 7.623], [3.416, 4.504, 12.312], [7.279, 7.798, 11.565], [6.165, 1.332, 11.596], [2.503, 9.068, 9.577], [7.954, 4.515, 6.132], [7.141, 6.236, 11.034], [3.749, 8.804, 8.569], [10.024, 2.492, 7.554], [2.183, 3.877, 6.002], [6.229, 2.398, 10.341], [4.959, 3.397, 7.948], [1.85, 7.889, 15.673], [9.683, 5.432, 12.468], [3.728, 3.622, 5.572], [8.817, 10.15, 6.268], [9.662, 0.844, 5.537], [1.021, 2.878, 5.406], [1.15, 9.013, 8.567], [6.725, 2.101, 12.878], [6.662, 6.43, 9.472], [2.187, 6.271, 8.06], [0.553, 4.543, 12.113], [3.212, 1.349, 10.933], [5.723, 0.973, 8.347], [9.226, 8.948, 10.218], [2.57, 10.498, 10.34], [6.803, 7.678, 8.419], [1.872, 5.429, 5.593], [10.202, 9.527, 9.051], [5.679, 7.827, 7.25], [3.149, 9.232, 13.208], [5.149, 3.364, 6.32], [10.038, 2.383, 5.926], [9.385, 9.998, 7.77], [8.171, 4.303, 7.748], [5.798, 0.552, 6.765], [3.702, 2.176, 9.649], [9.48, 3.697, 8.496], [8.848, 3.365, 5.386], [7.132, 10.514, 11.328], [4.233, 8.568, 7.055], [7.629, 9.107, 10.677], [9.355, 2.954, 9.953], [7.244, 10.468, 6.385], [8.555, 5.945, 5.616], [9.135, 7.288, 6.335], [2.065, 2.367, 11.568], [5.192, 2.295, 9.089], [8.223, 7.359, 7.694], [0.26, 7.228, 6.513], [1.817, 6.752, 6.548], [8.934, 8.699, 5.534], [9.94, 1.629, 10.631], [0.01, 1.941, 22.895], [4.253, 5.431, 19.18], [2.605, 3.692, 21.81], [9.137, 9.069, 19.143], [7.853, 7.191, 21.787], [3.59, 3.125, 15.161], [1.488, 5.44, 21.515], [7.464, 5.627, 18.212], [6.733, 5.442, 21.502], [1.573, 3.986, 18.075], [3.976, 3.696, 23.284], [6.418, 10.686, 23.32], [5.27, 1.94, 22.906], [8.028, 10.699, 19.709], [2.606, 7.193, 21.808], [6.924, 3.647, 17.707], [7.851, 10.691, 21.786], [1.162, 3.689, 23.331], [0.494, 8.611, 18.414], [0.0, 10.885, 19.035], [5.283, 8.698, 17.076], [5.27, 5.441, 22.904], [9.22, 3.691, 23.262], [0.014, 5.439, 22.897], [6.672, 0.391, 15.185], [5.582, 2.062, 17.516], [6.596, 3.265, 15.371], [4.015, 1.948, 21.325], [4.015, 8.942, 21.323], [6.419, 7.192, 23.318], [1.16, 7.192, 23.324], [5.124, 10.609, 18.922], [6.734, 8.941, 21.499], [9.262, 1.945, 21.305], [5.389, 3.76, 19.301], [8.0, 3.609, 19.622], [9.263, 8.945, 21.307], [1.734, 1.168, 14.424], [5.386, 4.936, 16.915], [5.272, 8.939, 22.902], [6.715, 7.257, 17.231], [6.418, 3.692, 23.32], [0.014, 8.942, 22.895], [2.863, 7.16, 19.616], [2.603, 10.694, 21.807], [3.974, 10.694, 23.279], [5.419, 7.084, 19.032], [1.159, 10.692, 23.328], [2.364, 9.76, 14.969], [8.607, 7.215, 19.758], [4.272, 2.013, 19.141], [9.012, 1.758, 14.668], [9.221, 7.192, 23.261], [3.974, 7.193, 23.283], [-0.028, 3.466, 19.109], [4.289, 8.784, 19.146], [0.397, 5.821, 18.224], [1.741, 7.206, 17.561], [4.987, 5.355, 14.194], [9.19, 5.345, 19.184], [7.851, 3.692, 21.787], [9.185, 1.858, 19.234], [1.487, 1.944, 21.512], [9.262, 5.44, 21.309], [1.06, 3.137, 16.291], [1.489, 8.945, 21.514], [4.013, 5.446, 21.324], [2.665, 10.728, 19.637], [9.218, 10.697, 23.261], [6.734, 1.941, 21.509], [7.986, 8.687, 17.6], [5.54, 10.664, 16.758], [4.566, 0.992, 11.782], [-0.102, 0.7, 13.788], [2.908, 5.505, 17.598], [1.922, 6.915, 13.211], [9.92, 6.973, 12.88], [2.902, 2.332, 17.701], [8.85, 4.425, 16.576], [2.85, 8.988, 17.773], [3.826, 10.956, 15.839], [0.554, 7.528, 14.177], [8.332, 2.087, 17.473], [4.972, 4.116, 15.405], [8.827, 5.641, 15.314], [2.433, 1.937, 15.934], [9.676, 2.733, 16.148], [1.513, 10.196, 18.342], [-0.208, 6.629, 15.537], [1.394, 10.888, 16.719], [7.421, 6.647, 15.483], [2.833, 3.794, 19.698], [9.766, 1.342, 12.112], [7.302, 1.847, 14.502]]}, "run_times": ["melt and quench of 2 cells with the learned potential PET-MAD, 64 runs (166 atoms): 1,960 to 6,501 s each on 4 vCPUs (AMD EPYC, Intel Xeon).", "r²SCAN relaxation, 128 runs (166 atoms): 92 to 930 s each on 16 vCPUs (AMD EPYC, Intel Xeon).", "HSE06 single point, 4 runs (166 atoms): 463 to 975 s each on 16 vCPUs (AMD EPYC, Intel Xeon)."]}